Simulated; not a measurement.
{"formula": "ScIr", "space_group": "Pm-3m", "property": "relaxed structure and ground state", "method": {"name": "optB86b-vdW", "program": "VASP 6.6.1", "in_general": "The crystal is relaxed with density functional theory in VASP, a plane-wave PAW code, using optB86b-vdW, a nonlocal van der Waals functional, with spin. DFT starts from a learned potential's guess (PET-MAD or PET-OMat) where that lies near the starting structure, and from the starting structure too where the guess goes far. A few collinear magnetic orders are tried wherever a moment survives, and the relaxation keeps the starting symmetry unless such an order lowers it. All this is at 0 K, for perfectly ordered crystals, without zero-point energy, spin–orbit coupling or a Hubbard U. VASP gives the energies, forces and stresses, and our own optimiser moves the atoms and the cell, with the stress corrected for the finite cutoff."}, "structure": {"cell": {"a": 3.205}, "sites": [["Sc", "1a", 0, 0, 0], ["Ir", "1b", 0.5, 0.5, 0.5]], "relaxed_in": "optB86b-vdW", "starting_structure": "a measured one from the Crystallography Open Database", "before_relaxation": {"space_group": "Pm-3m", "cell": {"a": 3.206}, "sites": [["Sc", "1a", 0, 0, 0], ["Ir", "1b", 0.5, 0.5, 0.5]]}}, "values": {"volume_Å3_per_atom": 16.47, "density_g_per_cm3": 11.96, "formation_energy_eV_per_atom": -1.065, "band_gap_eV": 0.0, "magnetic_order": "none"}, "measured": ["Measured at an unlisted temperature: a = 3.206 Å (Transactions of the Metallurgical Society of AIME 224, 1082, 1962; COD 1537629). The relaxed volume is 0.1% smaller."], "notes_on_the_results": {"notes": ["Relaxed ScIr: space group Pm-3m, 2 atoms in the primitive cell, 16.47 Å³ per atom, 11.96 g/cm³", "Neighbours: Sc has 8 Ir at 2.78 Å and 6 Sc at 3.21 Å. Ir has 8 Sc at 2.78 Å and 6 Ir at 3.21 Å.", "Formation energy: −1.065 eV per atom, from hcp Sc (space group P6_3/mmc) and fcc Ir (space group Fm-3m).", "Magnetism: no moments. No lower state came from starting with parallel spins.", "Band gap (optB86b-vdW): none, as the valence and conduction bands overlap, by at least 0.58 eV. The density of states at the Fermi level, averaged over about 0.1 eV, is 0.24 per eV per atom."]}, "run_times": {"this_calculation": ["VASP, optB86b-vdW single point, 3 runs (2 atoms, light settings): from 10 s (1,372 k-points) to 26 s (1,372 k-points, spin-polarised) on 16 vCPUs (AMD EPYC), summing to 58 s.", "The learned potential PET-OMat, finite-difference Hessian to precondition DFT's relaxation, 2 runs (2 atoms): 4 s each on 4 vCPUs (AMD EPYC).", "VASP, optB86b-vdW relaxation, 2 runs (2 atoms, 3 steps): 49 s (1,372 k-points) and 54 s (3,456 k-points) on 16 vCPUs (AMD EPYC).", "VASP, optB86b-vdW single point with band energies (2 atoms, 1,372 k-points, bands at 521 k-points): 41 s on 16 vCPUs (Intel Xeon).", "Together these used 54 vCPU-minutes."]}}